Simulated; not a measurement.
{"formula": "C20H13IO2S", "space_group": "P-1", "property": "effective masses", "method": {"name": "r²SCAN+rVV10 without spin–orbit coupling or phonons, as the bare bands' conductivity masses, averaged over each edge's carriers at 300 K", "program": "The DFT code and BoltzTraP2 26.3.1"}, "notes": ["A carrier's mass is the harmonic mean over directions.", "The distance to the next band is the least at one k-point, among the states within 0.1 eV of the edge.", "A density-of-states mass gives the effective density of states at 300 K, and can lie under the conductivity mass where a band isn't parabolic.", "Spin–orbit coupling on its heavy atoms can change the masses markedly.", "Coordinates of k are in the reciprocal axes of the conventional cell.", "The remaining notes are on the crystal's structure and ground state.", "In a crystal of molecules, the gap in r²SCAN+rVV10 was typically 35 to 45% narrower than by G₀W₀ in our tests."], "values": {"electron_mass_mₑ": 4.0, "electron_masses_by_direction_mₑ": {"at 11° from b": 2.0, "at 24° from [10−1]": 6.4, "at 18° from the normal to the ab plane": 12}, "electron_density_of_states_mass_mₑ": 3.4, "effective_density_of_conduction_states_at_300_K_per_cm3": 1.6e+20, "conduction_bottom_at": "zone-boundary point k = (0, 0.5, −0.5)", "distance_to_the_next_conduction_band_eV": 0.12, "hole_mass_mₑ": 9.9, "hole_masses_by_direction_mₑ": {"at 18° from [1−11]": 5.2, "at 23° from the normal to the ac plane": 12, "at 9° from [10−1]": 36}, "hole_density_of_states_mass_mₑ": 11, "effective_density_of_valence_states_at_300_K_per_cm3": 8.9e+20, "valence_top_at": "zone-boundary point k = (0, 0.5, 0)", "distance_to_the_next_valence_band_eV": 0.0}, "structure": {"cell": {"a": 9.258, "b": 9.704, "c": 10.223, "alpha": 115.68, "beta": 93.61, "gamma": 99.32}, "sites": [["C", "2i", 0.0215, 0.2192, 0.142], ["C", "2i", 0.0428, 0.2322, 0.0141], ["C", "2i", 0.0726, 0.8263, 0.1019], ["C", "2i", 0.0883, 0.323, 0.5418], ["C", "2i", 0.117, 0.849, 0.8438], ["C", "2i", 0.1346, 0.1828, 0.4725], ["C", "2i", 0.1215, 0.4108, 0.6934], ["C", "2i", 0.21, 0.8962, 0.0873], ["C", "2i", 0.2141, 0.1291, 0.5553], ["C", "2i", 0.2009, 0.3575, 0.7758], ["C", "2i", 0.2339, 0.9066, 0.9583], ["C", "2i", 0.2459, 0.2166, 0.7084], ["C", "2i", 0.2628, 0.9831, 0.4836], ["C", "2i", 0.3047, 0.7613, 0.4704], ["C", "2i", 0.3116, 0.9101, 0.3512], ["C", "2i", 0.3139, 0.6388, 0.5031], ["C", "2i", 0.3391, 0.7638, 0.3397], ["C", "2i", 0.3602, 0.5122, 0.3977], ["C", "2i", 0.3875, 0.6374, 0.2354], ["C", "2i", 0.3969, 0.5137, 0.2673], ["H", "2i", 0.0247, 0.3629, 0.4774], ["H", "2i", 0.0549, 0.8173, 0.2019], ["H", "2i", 0.1139, 0.2635, 0.2302], ["H", "2i", 0.1047, 0.1117, 0.3549], ["H", "2i", 0.0857, 0.5204, 0.7479], ["H", "2i", 0.1506, 0.2858, 0.004], ["H", "2i", 0.1354, 0.8603, 0.7449], ["H", "2i", 0.2283, 0.4276, 0.8937], ["H", "2i", 0.2874, 0.6411, 0.6057], ["H", "2i", 0.3084, 0.1746, 0.7716], ["H", "2i", 0.3416, 0.9595, 0.9464], ["H", "2i", 0.3687, 0.4126, 0.4175], ["H", "2i", 0.4173, 0.6369, 0.1346], ["O", "2i", 0.2583, 0.8938, 0.5568], ["O", "2i", 0.4967, 0.9517, 0.1783], ["S", "2i", 0.3592, 0.9995, 0.2379], ["I", "2i", 0.468, 0.3203, 0.1117]], "relaxed_in": "r²SCAN+rVV10", "starting_structure": "a measured one from the Crystallography Open Database"}, "ground_state": {"method": "r²SCAN+rVV10", "program": "dft", "energy_above_hull_meV_per_atom": 244, "magnetic_order": "none"}, "notes_on_the_results": {"on_the_method": {"known_error": "We have no test on crystals of molecules or on bands as narrow as its electrons' and holes', whose masses depend strongly on the functional, and whose real carriers often hop as small polarons."}}, "run_times": {"this_property": ["r²SCAN+rVV10 single point with band energies, 6 runs (74 atoms, 18 k-points): from 7 s (bands at 1 k-point) to 57 s (bands at 194 k-points) on 16 vCPUs, summing to 4.0 min.", "BoltzTraP2, band interpolation and Boltzmann transport (74 atoms, 7 bands, 479 irreducible k-points): 5 s on 4 vCPUs (AMD EPYC).", "Together these used 64 vCPU-minutes."]}}